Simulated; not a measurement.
{"formula": "Na8Ga2O7", "space_group": "P2_1/c", "property": "point defect", "of": {"defect": "Mg on Na's site", "site": ["Na", "4e", -0.0002, 0.2321, 0.1277]}, "method": {"name": "r²SCAN supercell at one k-point, searched from several starting structures in PBEsol, corrected for its size, and set against HSE06's band edges", "program": "VASP 6.6.1, with our DFT code for the band edges and the permittivity, and pydefect 0.10.1 for the correction"}, "notes": ["The remaining notes are on the crystal's structure and ground state.", "The gap in r²SCAN is typically 20 to 30% too narrow, by our tests."], "caution": "Some of these results are doubtful; see the notes after them.", "structure": {"cell": {"a": 8.611, "b": 10.914, "c": 9.969, "beta": 107.69}, "sites": [["Na", "4e", -0.0002, 0.2321, 0.1277], ["Na", "4e", 0.0687, 0.0281, 0.6434], ["Na", "4e", 0.1596, 0.5039, 0.4828], ["Na", "4e", 0.2132, 0.2502, 0.9294], ["Na", "4e", 0.2435, 0.5539, 0.7904], ["Na", "4e", 0.3824, 0.026, 0.5781], ["Na", "4e", 0.3946, 0.7402, 0.4679], ["Na", "4e", 0.4139, 0.0381, 0.8566], ["Ga", "4e", 0.1927, 0.7158, 0.154], ["Ga", "4e", 0.4068, 0.2026, 0.226], ["O", "4e", 0.0446, 0.6526, 0.6073], ["O", "4e", 0.1729, 0.616, 0.9976], ["O", "4e", 0.1784, 0.6184, 0.3013], ["O", "4e", 0.2503, 0.1757, 0.6834], ["O", "4e", 0.3979, 0.1115, 0.379], ["O", "4e", 0.394, 0.1106, 0.0675], ["O", "4e", 0.3971, 0.7021, 0.7175]], "relaxed_in": "r²SCAN", "starting_structure": "a measured one from the Crystallography Open Database"}, "values": {"host_band_gap_eV": 3.98, "stable_charges": [1, 0], "further_charges_may_be_stable": true, "transition_levels": [{"charges": "+1/0", "above_valence_band_eV": 3.9, "below_conduction_band_eV": 0.08, "kind": "shallow donor"}], "formation_energy_with_fermi_level_at_valence_band_top_eV": {"+1": -2.53, "0": 1.37}, "formation_energy_with_fermi_level_in_mid_gap_eV": -0.54, "growth_for_these_energies": {"favours_the_defect": "most", "chemical_potentials_from_elements_at_0_K_eV": {"Mg": -2.08, "Na": -0.31}, "in_equilibrium_with": ["solid Na₇Ga₁₃", "solid MgO from the Materials Project", "solid NaGaO₂ from the Materials Project"]}}, "ground_state": {"method": "r²SCAN", "program": "our DFT code", "energy_above_hull_meV_per_atom": 0, "magnetic_order": "none"}, "notes_on_the_results": {"notes": ["Charges from +1 to −1 were calculated, in a supercell of 68 atoms whose images lie 8.6 Å apart. There, at one mean-value k-point, away from Γ, VASP relaxed twelve defect structures with PBEsol, and then, with r²SCAN, the best at each charge that the defect held. A relaxation stops, often at its first step in the second functional, once it is predicted to gain under 4 meV more in the first or 8 meV in the second, and that gain is counted. One that runs out of steps may have up to 50 meV left. The size correction (after Kumagai and Oba) uses a static permittivity of 7.4 to 9.9 by axis. Of three sites it is on the one that is lowest at a charge of +1, by 0.29 and 0.50 eV in PBEsol. Its other charges were started only there, and on another site its levels may differ. Of the eight sites that Na has, only three were calculated.", "Aligned by the mean electrostatic potential, HSE06's valence-band top lies 0.76 eV below r²SCAN's, and its conduction-band bottom 0.22 eV above r²SCAN's, whose gap is 3.00 eV with the supercell's settings. Unless it is said below, a deep level stays put while those edges move, so its depth changes by that edge's shift.", "The level (+1/0) is shallow: no deeper state of its electron was found by a search that began in PBEsol, and a hydrogen-like model with a calculated band mass of 0.39 free-electron masses binds it by roughly 0.075 eV.", "At a charge of +1, it has 4 O at 1.96 to 2.04 Å and 1 Na at 2.72 Å, where Na had 4 O at 2.25 to 2.42 Å and 1 Na at 2.68 Å.", "At a charge of −1 the extra electrons spread widely from each of the search's usual starting structures that settled in PBEsol, whose conduction band lies too low. So four distorted starting structures were relaxed again at a k-point where that band lies 1.05 eV higher. None gave a settled structure with those electrons localised in the gap. A DX centre isn't ruled out.", "O₂ is taken as no richer than at 1000 K and 1 bar, and all else is at 0 K. With the Fermi level less than 2.53 eV above the valence-band top its energy is below zero, so it would form until it had pushed the Fermi level back.", "Only the nearest neighbours are listed, so longer bonds may be left out. HSE06 often makes so wide a gap too narrow, by a few tenths of an eV or, in the widest, by over 2 eV, so levels may lie further from one edge or both than is given, and one just inside the true gap may be missed. The edges' error also passes into the formation energies of charged states, and of those with a shallow or localised carrier."], "on_the_method": {"known_error": "Twenty donors' levels were 0.15 eV from measured ones on average, but the seven deeper than 0.1 eV were 0.4 off and the worst 1.4; formation energies were 0.5 eV off for Schottky and Frenkel pairs, nearly all in halides, and a like calculation of neutral oxygen vacancies was 0.8 eV off."}}, "run_times": {"this_property": ["Our DFT code, r²SCAN single point (68 atoms, 12 k-points): 8 s on 16 vCPUs (AMD EPYC).", "Our DFT code, HSE06 single point with band energies (68 atoms, 12 k-points, bands at 1 k-point): 4.1 min on 32 vCPUs (AMD EPYC).", "Our DFT code, r²SCAN single point with band energies (68 atoms, 24 k-points, bands at 4 k-points): 17 s on 16 vCPUs (AMD EPYC).", "Our DFT code, r²SCAN DFPT Γ-point phonons, permittivity and Born charges with their ground state (68 atoms, 12 k-points, further k-points of its own for the field's response): 6.3 min on 16 vCPUs (AMD EPYC).", "pydefect, finite-size charge corrections, 11 runs: 1 to 2 s each on 4 vCPUs (AMD EPYC), summing to 19 s.", "Its runs, timed or not, include those on the perfect crystal, and any on an element, but not those behind its hull of competing phases."]}}